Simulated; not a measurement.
{"formula": "Pd2PtAs", "space_group": "Cmcm", "property": "plasma frequency and Fermi velocity", "method": {"name": "r²SCAN", "program": "The DFT code and BoltzTraP2 26.3.1", "known_error": "In our tests on 28 metals, its plasma frequencies missed the measured ones by 13% in the median and were mostly too high, most of all in the magnets Fe and FeSn, at 1.7 and 2.6 times the measured."}, "notes": ["BoltzTraP2 interpolated the bands from 1980 irreducible k-points. The sums over the Fermi surface are at 300 K, without spin–orbit coupling. The plasma frequency is Drude's, unscreened. All electrons are taken to have one mean free path λ, which isn't calculated. Correlations that make electrons heavier are left out."], "values": {"plasma_frequency_eV": 4.69, "rms_fermi_velocity_1e5_m_per_s": 5.93, "resistivity_times_mean_free_path_1e-16_ohm_m2": 14.0, "lowest_plasma_frequency_eV": 3.96, "highest_plasma_frequency_eV": 5.61, "resistivity_times_mean_free_path_along_best_axis_1e-16_ohm_m2": 9.91, "resistivity_times_mean_free_path_along_worst_axis_1e-16_ohm_m2": 19.6}, "structure": {"cell": {"a": 3.824, "b": 8.394, "c": 7.759}, "sites": [["Pd", "8f", 0, 0.1465, 0.0656], ["Pt", "4c", 0, 0.4572, 0.25], ["As", "4c", 0, 0.7633, 0.25]], "relaxed_in": "r²SCAN", "starting_structure": "a calculated one from the Alexandria database"}, "ground_state": {"method": "r²SCAN", "program": "dft", "energy_above_hull_meV_per_atom": 65, "magnetic_order": "none"}, "notes_on_the_results": {"notes": ["The plasma frequency is 5.61 eV along b, 4.34 along a and 3.96 along c, with a root mean square of 4.69. On their own k-mesh, these sums have 0.37 states per eV and atom at the Fermi level.", "The resistivity times λ is 9.91 × 10⁻¹⁶ Ω m² along b, 16.0 along a and 19.6 along c, with a harmonic mean of 14.0."]}, "run_times": {"this_property": ["r²SCAN single point with band energies (8 atoms, 400 k-points, bands at 118 k-points): 33 s on 4 vCPUs (Intel Xeon).", "r²SCAN single point with band energies, 7 runs (8 atoms, 400 k-points): from 11 s (bands at 320 k-points) to 35 s (bands at 714 k-points) on 16 vCPUs, summing to 2.2 min.", "BoltzTraP2, band interpolation and Boltzmann transport, 4 runs (8 atoms, 5 bands): from 6 s (118 irreducible k-points) to 23 s (1,980 irreducible k-points) on 4 vCPUs (AMD EPYC), summing to 46 s.", "Together these used 41 vCPU-minutes."]}}